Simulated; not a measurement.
{"series": "The intrinsic stacking fault on (1 1 1) in fcc Cu(1−x)Ge(x)", "what_changes": "the composition", "about": "These values are gathered from the members' own records, and the series may have further members that aren't given here. A pair of members is compared in the methods that have both. The methods disagree on it if two put it in opposite orders, each by more than any stated margin, and it's otherwise too close to tell if one is within that margin. Signs are counted likewise. A percentage is null where the mean size is within the margin. Agreement between methods doesn't show that they're right.", "quantities": [{"quantity": "the fault's energy, in mJ/m²", "methods_and_checks": ["r²SCAN relaxed a member in the DFT code, with plane waves and PAW, and any other functional is a single point on that structure, scaled to its own volume but for HSE06 and TASK. The changes from the pure host missed their check against six measured alloys, of Cu, Ag, Ni and Ge. All fell, as measured, but five fell too far, and the median error was 91% (19 mJ/m²). In Cu that can take the energy below zero, where the measured ones stay positive. The one semiconductor was GeSi, whose measured change is within its own error. Real alloys needn't be random."], "members": [{"member": "x = 0", "r2SCAN": 48.1, "PBEsol": 46.1, "RPBE": 36.2}, {"member": "x = 0.083", "note": "Its 3 quasirandom cells span 1.2 mJ/m².", "r2SCAN": -7.5, "PBEsol": -11.5, "RPBE": -2.9}], "agreement": {"margin": 3.0, "all methods": {"on_each_member's_sign": {"agree": 1, "disagree": 0, "too_close_to_tell": 1}, "on_each_pair's_order": {"agree": 1, "disagree": 0}}, "PBEsol against r2SCAN": {"on_each_member's_sign": {"agree": 2, "disagree": 0}, "on_each_pair's_order": {"agree": 1, "disagree": 0}, "mean_difference": -3.0, "mean_absolute_difference_as_percent_of_the_mean_size": 10.8, "mean_absolute_difference_in_changes_between_members_as_percent_of_their_mean_size": 3.6}, "RPBE against r2SCAN": {"on_each_member's_sign": {"agree": 1, "disagree": 0, "too_close_to_tell": 1}, "on_each_pair's_order": {"agree": 1, "disagree": 0}, "mean_difference": -3.65, "mean_absolute_difference_as_percent_of_the_mean_size": 29.7, "mean_absolute_difference_in_changes_between_members_as_percent_of_their_mean_size": 29.7}}}]}